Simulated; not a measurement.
{"material": "amorphous Mg₂Y₂O₅ on InGaAs₂", "family": "amorphous insulators on silicon, germanium and other cubic channels", "design": {"channel": "InGaAs2", "host": "Y", "guest": "Mg", "share": 0.5, "nitrogen": 0}, "what": "one periodic stack of amorphous Mg₂Y₂O₅ and InGaAs₂(001), with two interfaces", "formula": "Ga24In24Mg34Y34As40O97", "method": "A stack is periodic, with two abrupt interfaces on InGaAs₂(001), and has no native oxide, interlayer, hydrogen or fixed charge. Both of the channel's faces end in Ga and In. The insulator has just enough extra anions to take the electrons of the faces' cut bonds. The channel is an unstrained, ordered cell of eight atoms, and not a random alloy. The insulator was melted and quenched between the faces by the learned potential PET-MAD, with every mass set to 25 u, under restraints that keep the channel whole, its back bonds free of anions, the anions apart and the film unpolarised. Then r²SCAN relaxed it for up to about eight steps at one k-point, with the channel's inner planes held, and lined up the two sides by the potentials at their atoms. The insulator's edges are medians over 6 cells of the glass alone, which PET-MAD quenched and r²SCAN relaxed. They are from PBE0 with 1/ε∞ of exact exchange, in one snapshot of PET-MAD's zero-point and 300 K vibrations. The channel's edges are HSE06's at r²SCAN's lattice, with the valence edge raised as spin–orbit coupling raises r²SCAN's. The code is our DFT code, but for the channel's lattice and spin–orbit shift and the glass's ε∞, which are VASP's.", "check_against_measurements": {"summary": "This method failed its check, against internal photoemission from one group on 12 channels and photoemission from seven groups on silicon. Between channels, a change in the insulator's conduction edge over the channel's valence edge was 0.68 eV off (root mean square), where 0.5 was allowed and predicting no change gives 0.70. A change of insulator was 0.69 eV off for electrons, against 0.64, and 0.87 for holes, against 0.92. Without silica, both were about twice as far off as predicting no change. Against internal photoemission, the conduction edges of insulators other than silica lay 0.5 eV too low on silicon, on average, and 0.5 eV too high on germanium. Barriers for holes were 0.7 eV too high on average, and Al₂O₃'s and HfO₂'s on silicon 0.9 to 2.3 eV too high. Nine of the alloy channels weren't compared, SiGe among them. The channel's gap, which the barrier for electrons subtracts, is unchecked, as are the density, the permittivity and the bonds.", "properties": {}}, "caveats": ["The potential feels no long-range field, and it sets where the ions near the interface end up, and so the interface's dipole. Melting eight pairs again in r²SCAN moved their mean barriers by up to 0.7 eV, and the standard errors leave that out.", "A stack has a gap if r²SCAN gives it over 0.3 eV at its one k-point. The others are averaged in, and the mean is unsound if they are the majority.", "By our own rule, a cell is partly crystallised if its cations' strongest Bragg peak is over half a perfect crystal's. Glassy ones have 0.15 to 0.4 of it, and some lie between.", "The hybrid's gaps of these glasses can miss those of real films by about 2 eV either way. Silica's is 9.9 eV against a measured 8.9 (Afanas'ev and Stesmans, 2000)."], "this_stack": {"electron_barrier_ev": 2.446, "hole_barrier_ev": 2.704, "r2scan_gap_at_one_k_point_ev": 1.389}, "mean_of_all_stacks": {"electron_barrier_ev": 2.428, "hole_barrier_ev": 2.721, "percent_with_a_gap": 100.0}, "partly_crystallised": false, "strongest_bragg_peak_of_the_cations": 0.15, "mean_atom_of_the_channel_faces": {"bonds_to_insulator_anions": 2.25, "bonds_to_insulator_cations": 0.375, "bonds_along_the_face": 0.0, "share_with_under_four_bonds": 0.0}, "largest_force_left_ev_angstrom": 0.3, "quench_ps": 13.8, "structure_from_learned_potential": {"lattice_angstrom": [[11.782, 0.0, 0.0], [0.0, 11.782, 0.0], [0.0, 0.0, 33.255]], "sites_fractional": [["Ga", 0.0319, 0.0193, 0.4474], ["In", 0.263, 0.2414, 0.454], ["Ga", 0.0517, 0.5076, 0.4521], ["In", 0.2393, 0.7475, 0.4402], ["Ga", 0.5097, 0.0209, 0.4576], ["In", 0.726, 0.2356, 0.4446], ["Ga", 0.5239, 0.5219, 0.4384], ["In", 0.7536, 0.7367, 0.4443], ["As", 0.1295, 0.3682, 0.4029], ["As", 0.3937, 0.1253, 0.4046], ["As", 0.119, 0.8859, 0.3983], ["As", 0.388, 0.632, 0.397], ["As", 0.6186, 0.3762, 0.3973], ["As", 0.8892, 0.127, 0.4032], ["As", 0.6111, 0.8761, 0.4074], ["As", 0.9023, 0.6228, 0.4013], ["Ga", 0.0012, 0.251, 0.356], ["In", 0.2596, 0.0081, 0.3552], ["Ga", 0.9975, 0.7513, 0.3546], ["In", 0.2516, 0.4996, 0.3545], ["Ga", 0.4995, 0.2496, 0.3549], ["In", 0.7493, 0.9977, 0.3583], ["Ga", 0.5051, 0.758, 0.3551], ["In", 0.7597, 0.5087, 0.3551], ["As", 0.1151, 0.125, 0.31], ["As", 0.385, 0.375, 0.31], ["As", 0.1151, 0.625, 0.31], ["As", 0.385, 0.875, 0.31], ["As", 0.6151, 0.125, 0.31], ["As", 0.885, 0.375, 0.31], ["As", 0.6151, 0.625, 0.31], ["As", 0.885, 0.875, 0.31], ["Ga", 0.0, 0.0, 0.2657], ["In", 0.25, 0.25, 0.2657], ["Ga", 0.0, 0.5, 0.2657], ["In", 0.25, 0.75, 0.2657], ["Ga", 0.5, 0.0, 0.2657], ["In", 0.75, 0.25, 0.2657], ["Ga", 0.5, 0.5, 0.2657], ["In", 0.75, 0.75, 0.2657], ["As", 0.1151, 0.375, 0.2214], ["As", 0.385, 0.125, 0.2214], ["As", 0.1151, 0.875, 0.2214], ["As", 0.385, 0.625, 0.2214], ["As", 0.6151, 0.375, 0.2214], ["As", 0.885, 0.125, 0.2214], ["As", 0.6151, 0.875, 0.2214], ["As", 0.885, 0.625, 0.2214], ["Ga", 0.0, 0.25, 0.1771], ["In", 0.25, 0.0, 0.1771], ["Ga", 0.0, 0.75, 0.1771], ["In", 0.25, 0.5, 0.1771], ["Ga", 0.5, 0.25, 0.1771], ["In", 0.75, 0.0, 0.1771], ["Ga", 0.5, 0.75, 0.1771], ["In", 0.75, 0.5, 0.1771], ["As", 0.1151, 0.125, 0.1329], ["As", 0.385, 0.375, 0.1329], ["As", 0.1151, 0.625, 0.1329], ["As", 0.385, 0.875, 0.1329], ["As", 0.6151, 0.125, 0.1329], ["As", 0.885, 0.375, 0.1329], ["As", 0.6151, 0.625, 0.1329], ["As", 0.885, 0.875, 0.1329], ["Ga", 0.0031, 0.0, 0.0904], ["In", 0.2414, 0.2613, 0.0862], ["Ga", 0.9996, 0.4985, 0.0877], ["In", 0.2555, 0.7464, 0.0887], ["Ga", 0.4964, 0.0063, 0.0882], ["In", 0.7514, 0.2499, 0.0878], ["Ga", 0.504, 0.4976, 0.0859], ["In", 0.7453, 0.7506, 0.0872], ["As", 0.1001, 0.3755, 0.0403], ["As", 0.3711, 0.1232, 0.0418], ["As", 0.1089, 0.8697, 0.0482], ["As", 0.393, 0.6321, 0.0394], ["As", 0.6177, 0.3645, 0.0402], ["As", 0.8913, 0.1226, 0.0441], ["As", 0.6161, 0.8883, 0.0427], ["As", 0.8725, 0.6151, 0.0426], ["Ga", 0.9324, 0.2015, 0.977], ["In", 0.2336, 0.987, 0.0002], ["Ga", 0.9926, 0.7454, 0.0043], ["In", 0.2173, 0.5344, 0.0067], ["Ga", 0.5039, 0.2239, 0.998], ["In", 0.7876, 0.9752, 0.9978], ["Ga", 0.474, 0.7959, 0.9996], ["In", 0.7704, 0.4668, 0.9935], ["O", 0.3558, 0.2641, 0.5063], ["Y", 0.8904, 0.3554, 0.616], ["O", 0.6294, 0.5423, 0.553], ["O", 0.3647, 0.9699, 0.8943], ["Y", 0.2312, 0.692, 0.6995], ["Y", 0.3149, 0.4569, 0.7824], ["O", 0.4644, 0.5659, 0.7968], ["O", 0.7969, 0.6836, 0.8783], ["O", 0.2803, 0.5034, 0.7202], ["O", 0.2273, 0.5458, 0.8365], ["Y", 0.4615, 0.674, 0.5988], ["O", 0.2604, 0.1229, 0.7388], ["O", 0.9363, 0.4645, 0.4875], ["Y", 0.3258, 0.1815, 0.6659], ["Mg", 0.4121, 0.2567, 0.8515], ["O", 0.0509, 0.772, 0.5548], ["O", 0.4645, 0.1001, 0.7039], ["O", 0.4344, 0.9932, 0.5059], ["O", 0.905, 0.645, 0.6401], ["Y", 0.6129, 0.2693, 0.6322], ["O", 0.6611, 0.4306, 0.8053], ["Mg", 0.0559, 0.9461, 0.8292], ["O", 0.7805, 0.1122, 0.8311], ["O", 0.5862, 0.132, 0.9611], ["Mg", 0.2703, 0.8577, 0.9241], ["Mg", 0.714, 0.2716, 0.8223], ["O", 0.987, 0.1682, 0.7258], ["O", 0.2142, 0.0118, 0.5633], ["O", 0.871, 0.9244, 0.6586], ["Y", 0.1269, 0.1699, 0.781], ["Y", 0.0964, 0.1464, 0.591], ["Y", 0.6098, 0.0324, 0.8221], ["O", 0.4259, 0.3445, 0.6477], ["Y", 0.3711, 0.1265, 0.5549], ["Y", 0.4839, 0.3835, 0.5324], ["O", 0.9081, 0.8513, 0.9742], ["Y", 0.642, 0.6905, 0.9135], ["O", 0.1868, 0.3235, 0.6696], ["O", 0.3739, 0.7565, 0.7416], ["Y", 0.6001, 0.2842, 0.915], ["O", 0.9623, 0.409, 0.6874], ["Y", 0.959, 0.8076, 0.6157], ["O", 0.0985, 0.6551, 0.9785], ["Y", 0.821, 0.0639, 0.6143], ["Y", 0.9615, 0.957, 0.7197], ["Mg", 0.6376, 0.8643, 0.5702], ["Y", 0.7538, 0.6006, 0.6019], ["O", 0.6095, 0.7052, 0.7479], ["Mg", 0.6074, 0.5459, 0.7623], ["O", 0.2581, 0.2445, 0.5902], ["O", 0.5189, 0.6454, 0.8701], ["Y", 0.4873, 0.7557, 0.7955], ["Mg", 0.0383, 0.7478, 0.7628], ["O", 0.3172, 0.7786, 0.5815], ["Mg", 0.3544, 0.6457, 0.8652], ["O", 0.1146, 0.1374, 0.4733], ["O", 0.6351, 0.1036, 0.4721], ["O", 0.653, 0.592, 0.4653], ["O", 0.3541, 0.8739, 0.9762], ["O", 0.777, 0.7925, 0.5936], ["O", 0.7664, 0.3116, 0.8803], ["O", 0.1521, 0.9758, 0.9419], ["O", 0.0002, 0.0266, 0.7839], ["Mg", 0.0713, 0.2024, 0.6777], ["O", 0.7705, 0.5133, 0.734], ["O", 0.9575, 0.1875, 0.6348], ["O", 0.5424, 0.1525, 0.8709], ["Y", 0.0846, 0.4115, 0.84], ["O", 0.8298, 0.2475, 0.4981], ["Y", 0.3102, 0.9398, 0.7358], ["Mg", 0.1366, 0.5969, 0.925], ["Y", 0.6535, 0.0815, 0.712], ["O", 0.2782, 0.2673, 0.8866], ["O", 0.9668, 0.9917, 0.5752], ["Mg", 0.8538, 0.9171, 0.5297], ["Mg", 0.8637, 0.1217, 0.7783], ["O", 0.0467, 0.2109, 0.9369], ["O", 0.8718, 0.4898, 0.5671], ["O", 0.9551, 0.9713, 0.8775], ["O", 0.708, 0.5224, 0.9371], ["Mg", 0.7291, 0.8345, 0.7474], ["O", 0.4412, 0.5221, 0.487], ["Mg", 0.1241, 0.4294, 0.7159], ["Mg", 0.0907, 0.93, 0.5398], ["O", 0.1574, 0.5394, 0.5739], ["O", 0.8256, 0.7688, 0.5003], ["O", 0.7276, 0.0008, 0.555], ["Y", 0.8122, 0.8485, 0.8514], ["Mg", 0.6731, 0.5013, 0.6847], ["Mg", 0.5089, 0.9803, 0.6512], ["O", 0.6491, 0.0812, 0.6438], ["Y", 0.266, 0.5613, 0.5149], ["Y", 0.9121, 0.5978, 0.7016], ["O", 0.7638, 0.235, 0.5913], ["O", 0.8601, 0.0799, 0.9481], ["O", 0.6337, 0.3411, 0.4993], ["Mg", 0.028, 0.4733, 0.5452], ["O", 0.3751, 0.2859, 0.796], ["Mg", 0.0619, 0.3776, 0.9473], ["Y", 0.176, 0.1254, 0.8925], ["O", 0.3014, 0.7403, 0.4972], ["Mg", 0.992, 0.7473, 0.4984], ["O", 0.226, 0.7121, 0.8988], ["O", 0.383, 0.512, 0.5689], ["Mg", 0.9834, 0.9547, 0.936], ["Y", 0.2664, 0.4101, 0.612], ["Y", 0.7624, 0.4656, 0.5108], ["Mg", 0.1705, 0.6984, 0.5879], ["Mg", 0.3468, 0.3779, 0.9226], ["Y", 0.8456, 0.4965, 0.8875], ["Mg", 0.3315, 0.9452, 0.8376], ["O", 0.5539, 0.8366, 0.6224], ["O", 0.71, 0.2581, 0.6959], ["O", 0.8902, 0.3527, 0.967], ["O", 0.2197, 0.4622, 0.9477], ["O", 0.1663, 0.0772, 0.6509], ["Mg", 0.7129, 0.8251, 0.6504], ["Y", 0.5104, 0.7481, 0.6932], ["Mg", 0.8225, 0.449, 0.7848], ["O", 0.436, 0.9803, 0.7916], ["Y", 0.0072, 0.2796, 0.4959], ["O", 0.141, 0.8535, 0.731], ["Mg", 0.5576, 0.6358, 0.5112], ["O", 0.5603, 0.808, 0.9534], ["Y", 0.5304, 0.9843, 0.923], ["O", 0.678, 0.8614, 0.8047], ["O", 0.079, 0.6112, 0.7284], ["O", 0.0216, 0.3035, 0.5607], ["Mg", 0.6434, 0.3216, 0.7466], ["O", 0.1398, 0.7729, 0.6404], ["O", 0.6514, 0.6522, 0.6576], ["O", 0.5293, 0.7672, 0.542], ["O", 0.9215, 0.4798, 0.828], ["O", 0.46, 0.3234, 0.9591], ["O", 0.8143, 0.2861, 0.7722], ["O", 0.0438, 0.2233, 0.8495], ["O", 0.3675, 0.8837, 0.6763], ["O", 0.4802, 0.3904, 0.88], ["O", 0.3881, 0.622, 0.6589], ["Y", 0.2612, 0.9231, 0.6243], ["O", 0.9962, 0.9266, 0.4912], ["Mg", 0.545, 0.4968, 0.8422], ["O", 0.8915, 0.778, 0.7356], ["O", 0.3241, 0.7801, 0.8294], ["O", 0.1062, 0.6464, 0.4713], ["Mg", 0.3864, 0.8447, 0.5292], ["O", 0.55, 0.4456, 0.7197], ["O", 0.7234, 0.4303, 0.6353], ["Mg", 0.1703, 0.7112, 0.8407], ["O", 0.0241, 0.4848, 0.9033], ["O", 0.6626, 0.9147, 0.8842], ["Mg", 0.4144, 0.4701, 0.6878], ["Y", 0.6826, 0.1736, 0.5337], ["O", 0.7939, 0.0043, 0.7443], ["O", 0.1349, 0.3658, 0.7762], ["O", 0.3959, 0.0596, 0.6184], ["Y", 0.8907, 0.1589, 0.8815], ["Mg", 0.8699, 0.2922, 0.7154], ["O", 0.0386, 0.7841, 0.82], ["O", 0.6298, 0.8923, 0.6982], ["O", 0.1461, 0.4266, 0.4954], ["O", 0.5972, 0.1757, 0.775], ["O", 0.5303, 0.2319, 0.569], ["Mg", 0.4248, 0.1568, 0.7619], ["O", 0.1953, 0.0375, 0.8331]]}, "structure_after_r2scan": {"lattice_angstrom": [[11.782, 0.0, 0.0], [0.0, 11.782, 0.0], [0.0, 0.0, 33.255]], "sites_fractional": [["Ga", 0.0234, 0.0181, 0.4479], ["In", 0.2488, 0.255, 0.4569], ["Ga", 0.0437, 0.4969, 0.4497], ["In", 0.2367, 0.7367, 0.4392], ["Ga", 0.4944, 0.0312, 0.4565], ["In", 0.7238, 0.2354, 0.4454], ["Ga", 0.5187, 0.5197, 0.4356], ["In", 0.7471, 0.7396, 0.4426], ["As", 0.1214, 0.3629, 0.3993], ["As", 0.382, 0.136, 0.4049], ["As", 0.1174, 0.8828, 0.3996], ["As", 0.3854, 0.63, 0.3943], ["As", 0.6178, 0.3738, 0.397], ["As", 0.8851, 0.1259, 0.4021], ["As", 0.6046, 0.8798, 0.4067], ["As", 0.8986, 0.6243, 0.4011], ["Ga", 0.9969, 0.2472, 0.3549], ["In", 0.2577, 0.0071, 0.3563], ["Ga", 0.9986, 0.7516, 0.3549], ["In", 0.2477, 0.4956, 0.354], ["Ga", 0.497, 0.2482, 0.3551], ["In", 0.7473, 0.9962, 0.3581], ["Ga", 0.5057, 0.7584, 0.3546], ["In", 0.7582, 0.5067, 0.3553], ["As", 0.1151, 0.125, 0.31], ["As", 0.385, 0.375, 0.31], ["As", 0.1151, 0.625, 0.31], ["As", 0.385, 0.875, 0.31], ["As", 0.6151, 0.125, 0.31], ["As", 0.885, 0.375, 0.31], ["As", 0.6151, 0.625, 0.31], ["As", 0.885, 0.875, 0.31], ["Ga", 0.0, 0.0, 0.2657], ["In", 0.25, 0.25, 0.2657], ["Ga", 0.0, 0.5, 0.2657], ["In", 0.25, 0.75, 0.2657], ["Ga", 0.5, 0.0, 0.2657], ["In", 0.75, 0.25, 0.2657], ["Ga", 0.5, 0.5, 0.2657], ["In", 0.75, 0.75, 0.2657], ["As", 0.1151, 0.375, 0.2214], ["As", 0.385, 0.125, 0.2214], ["As", 0.1151, 0.875, 0.2214], ["As", 0.385, 0.625, 0.2214], ["As", 0.6151, 0.375, 0.2214], ["As", 0.885, 0.125, 0.2214], ["As", 0.6151, 0.875, 0.2214], ["As", 0.885, 0.625, 0.2214], ["Ga", 0.0, 0.25, 0.1771], ["In", 0.25, 0.0, 0.1771], ["Ga", 0.0, 0.75, 0.1771], ["In", 0.25, 0.5, 0.1771], ["Ga", 0.5, 0.25, 0.1771], ["In", 0.75, 0.0, 0.1771], ["Ga", 0.5, 0.75, 0.1771], ["In", 0.75, 0.5, 0.1771], ["As", 0.1151, 0.125, 0.1329], ["As", 0.385, 0.375, 0.1329], ["As", 0.1151, 0.625, 0.1329], ["As", 0.385, 0.875, 0.1329], ["As", 0.6151, 0.125, 0.1329], ["As", 0.885, 0.375, 0.1329], ["As", 0.6151, 0.625, 0.1329], ["As", 0.885, 0.875, 0.1329], ["Ga", 0.0031, 0.9993, 0.0898], ["In", 0.2422, 0.2604, 0.0862], ["Ga", 0.9997, 0.4977, 0.0875], ["In", 0.257, 0.7445, 0.0881], ["Ga", 0.4968, 0.0053, 0.0881], ["In", 0.7516, 0.2491, 0.0873], ["Ga", 0.504, 0.4966, 0.0855], ["In", 0.7457, 0.75, 0.0871], ["As", 0.0977, 0.371, 0.0409], ["As", 0.3685, 0.1188, 0.0417], ["As", 0.1075, 0.8663, 0.048], ["As", 0.3919, 0.6291, 0.0379], ["As", 0.6148, 0.3614, 0.0396], ["As", 0.8914, 0.1208, 0.0434], ["As", 0.6157, 0.8876, 0.0425], ["As", 0.8713, 0.6119, 0.0425], ["Ga", 0.9292, 0.1969, 0.9754], ["In", 0.2316, 0.9819, 0.9992], ["Ga", 0.9917, 0.7417, 0.0041], ["In", 0.2136, 0.53, 0.0058], ["Ga", 0.5009, 0.2182, 0.9976], ["In", 0.7852, 0.972, 0.9974], ["Ga", 0.4729, 0.7955, 0.9989], ["In", 0.7702, 0.4609, 0.9936], ["O", 0.357, 0.2673, 0.5063], ["Y", 0.8785, 0.3494, 0.6164], ["O", 0.616, 0.557, 0.5517], ["O", 0.3589, 0.9606, 0.8921], ["Y", 0.2242, 0.6862, 0.6966], ["Y", 0.3065, 0.449, 0.7808], ["O", 0.4541, 0.5609, 0.7979], ["O", 0.786, 0.6757, 0.8772], ["O", 0.2723, 0.4991, 0.7184], ["O", 0.2183, 0.5375, 0.8343], ["Y", 0.4511, 0.6681, 0.5942], ["O", 0.251, 0.1142, 0.738], ["O", 0.9358, 0.4573, 0.4892], ["Y", 0.3183, 0.1747, 0.6636], ["Mg", 0.4055, 0.2477, 0.8509], ["O", 0.0417, 0.7677, 0.5525], ["O", 0.4538, 0.0919, 0.7024], ["O", 0.4172, 0.9933, 0.5031], ["O", 0.9045, 0.6355, 0.6371], ["Y", 0.6032, 0.2579, 0.6311], ["O", 0.6504, 0.4212, 0.8052], ["Mg", 0.0468, 0.9375, 0.828], ["O", 0.7712, 0.103, 0.8308], ["O", 0.5807, 0.1252, 0.9605], ["Mg", 0.2654, 0.8508, 0.923], ["Mg", 0.7025, 0.2614, 0.8225], ["O", 0.9802, 0.1627, 0.7252], ["O", 0.2054, 0.0081, 0.5615], ["O", 0.8652, 0.9152, 0.6582], ["Y", 0.1175, 0.1624, 0.7797], ["Y", 0.0889, 0.1405, 0.5913], ["Y", 0.6003, 0.0226, 0.8217], ["O", 0.4177, 0.3356, 0.646], ["Y", 0.3649, 0.1254, 0.5528], ["Y", 0.4915, 0.3828, 0.5315], ["O", 0.9061, 0.8476, 0.9744], ["Y", 0.6347, 0.6799, 0.9147], ["O", 0.1781, 0.3189, 0.6672], ["O", 0.3675, 0.7498, 0.7384], ["Y", 0.5945, 0.2755, 0.9146], ["O", 0.9486, 0.4015, 0.6848], ["Y", 0.9571, 0.8002, 0.6158], ["O", 0.0963, 0.6509, 0.9778], ["Y", 0.8153, 0.0552, 0.614], ["Y", 0.9539, 0.9517, 0.7193], ["Mg", 0.6283, 0.8608, 0.5708], ["Y", 0.7446, 0.5992, 0.603], ["O", 0.601, 0.696, 0.7472], ["Mg", 0.5971, 0.5378, 0.7626], ["O", 0.2513, 0.2364, 0.5895], ["O", 0.5087, 0.6305, 0.8739], ["Y", 0.4769, 0.7524, 0.7924], ["Mg", 0.0307, 0.7391, 0.7602], ["O", 0.3089, 0.7753, 0.5783], ["Mg", 0.3475, 0.6374, 0.8628], ["O", 0.1075, 0.1347, 0.4739], ["O", 0.6174, 0.1135, 0.4719], ["O", 0.6397, 0.6008, 0.4623], ["O", 0.354, 0.8731, 0.9744], ["O", 0.7752, 0.7915, 0.5911], ["O", 0.76, 0.3042, 0.8797], ["O", 0.1482, 0.9706, 0.941], ["O", 0.9904, 0.0183, 0.7829], ["Mg", 0.0633, 0.1979, 0.6771], ["O", 0.7627, 0.4995, 0.734], ["O", 0.9491, 0.1807, 0.6346], ["O", 0.5365, 0.1447, 0.8702], ["Y", 0.0759, 0.4046, 0.8381], ["O", 0.8321, 0.2146, 0.4958], ["Y", 0.3033, 0.933, 0.7328], ["Mg", 0.132, 0.591, 0.924], ["Y", 0.643, 0.0741, 0.7113], ["O", 0.2728, 0.2575, 0.8867], ["O", 0.9612, 0.9833, 0.5759], ["Mg", 0.8445, 0.8912, 0.5341], ["Mg", 0.853, 0.1127, 0.7782], ["O", 0.0419, 0.2052, 0.9352], ["O", 0.8571, 0.4891, 0.5668], ["O", 0.9483, 0.9635, 0.8769], ["O", 0.7076, 0.5164, 0.9377], ["Mg", 0.7205, 0.8266, 0.7466], ["O", 0.4382, 0.5112, 0.4841], ["Mg", 0.1138, 0.4268, 0.7139], ["Mg", 0.0798, 0.9276, 0.5383], ["O", 0.152, 0.5328, 0.5695], ["O", 0.8232, 0.7438, 0.4998], ["O", 0.7212, 0.9933, 0.5539], ["Y", 0.8003, 0.8419, 0.8511], ["Mg", 0.6663, 0.488, 0.6851], ["Mg", 0.5009, 0.9685, 0.6505], ["O", 0.6419, 0.0691, 0.643], ["Y", 0.2617, 0.5421, 0.5115], ["Y", 0.8961, 0.5941, 0.6998], ["O", 0.7568, 0.2252, 0.592], ["O", 0.8561, 0.0752, 0.9473], ["O", 0.653, 0.3506, 0.5011], ["Mg", 0.0122, 0.4723, 0.5473], ["O", 0.3668, 0.2783, 0.7954], ["Mg", 0.0589, 0.3715, 0.9451], ["Y", 0.1681, 0.1175, 0.891], ["O", 0.3086, 0.7218, 0.495], ["Mg", 0.9911, 0.7401, 0.4952], ["O", 0.2195, 0.7063, 0.8971], ["O", 0.377, 0.5029, 0.5661], ["Mg", 0.9796, 0.9488, 0.9354], ["Y", 0.2605, 0.4029, 0.6099], ["Y", 0.757, 0.4969, 0.509], ["Mg", 0.1641, 0.6928, 0.5835], ["Mg", 0.3421, 0.37, 0.9223], ["Y", 0.8399, 0.4902, 0.8871], ["Mg", 0.3217, 0.9364, 0.8357], ["O", 0.5516, 0.8186, 0.6227], ["O", 0.7006, 0.2516, 0.6949], ["O", 0.89, 0.3491, 0.9668], ["O", 0.2148, 0.4563, 0.947], ["O", 0.1594, 0.0704, 0.6496], ["Mg", 0.7119, 0.8212, 0.6517], ["Y", 0.5074, 0.7357, 0.691], ["Mg", 0.812, 0.4386, 0.7852], ["O", 0.4278, 0.9699, 0.7899], ["Y", 0.9986, 0.2722, 0.4982], ["O", 0.1337, 0.8455, 0.7281], ["Mg", 0.5374, 0.6431, 0.507], ["O", 0.5603, 0.8057, 0.9532], ["Y", 0.5222, 0.9783, 0.922], ["O", 0.6693, 0.854, 0.8035], ["O", 0.0677, 0.6042, 0.7244], ["O", 0.0139, 0.304, 0.5627], ["Mg", 0.6347, 0.3134, 0.7465], ["O", 0.1373, 0.763, 0.6373], ["O", 0.6711, 0.6483, 0.6635], ["O", 0.5201, 0.7737, 0.5397], ["O", 0.9128, 0.4727, 0.8273], ["O", 0.4557, 0.3176, 0.9591], ["O", 0.804, 0.2763, 0.7721], ["O", 0.0356, 0.2166, 0.8481], ["O", 0.3595, 0.8735, 0.6733], ["O", 0.4746, 0.3788, 0.8795], ["O", 0.3886, 0.6115, 0.6556], ["Y", 0.2543, 0.9172, 0.6217], ["O", 0.9864, 0.9176, 0.4896], ["Mg", 0.5357, 0.4888, 0.8426], ["O", 0.8827, 0.7709, 0.7338], ["O", 0.3157, 0.7714, 0.8271], ["O", 0.1061, 0.632, 0.4704], ["Mg", 0.375, 0.8432, 0.5261], ["O", 0.5392, 0.4381, 0.7195], ["O", 0.7065, 0.4245, 0.6332], ["Mg", 0.1629, 0.7032, 0.8391], ["O", 0.0196, 0.4794, 0.9017], ["O", 0.653, 0.9106, 0.8825], ["Mg", 0.4063, 0.4615, 0.6862], ["Y", 0.6839, 0.1677, 0.5333], ["O", 0.785, 0.998, 0.7427], ["O", 0.1269, 0.3592, 0.7744], ["O", 0.3915, 0.0515, 0.6161], ["Y", 0.8834, 0.1511, 0.8805], ["Mg", 0.861, 0.2855, 0.7153], ["O", 0.0323, 0.7757, 0.8174], ["O", 0.6188, 0.8861, 0.6978], ["O", 0.1515, 0.4036, 0.4882], ["O", 0.5871, 0.1661, 0.774], ["O", 0.5271, 0.2271, 0.567], ["Mg", 0.4147, 0.1483, 0.7613], ["O", 0.1862, 0.0298, 0.8316]]}, "definitions": "The barrier for holes is the channel's valence edge less the insulator's, and that for electrons is the insulator's conduction edge less the channel's. By our own rule, the glass's valence edge passes over one filled level for every 20 anions, which in oxides usually puts it 0.2 to 0.7 eV under the highest, and with nitrogen can put it further. Its conduction edge passes over up to as many empty levels that are spread over fewer than ten atoms.", "run_times": ["r²SCAN and HSE06 on the channel's crystal in our DFT code (8 atoms): 279 s on 16 vCPUs (AMD EPYC).", "melt, quench and vibrations of the glass with PET-MAD, 6 runs (108 atoms): 1,428 to 1,977 s each on 4 vCPUs (AMD EPYC).", "r²SCAN relaxation of the glass in our DFT code, 6 runs (108 atoms): 84 to 479 s each on 16 vCPUs (AMD EPYC, Intel Xeon).", "levels of the glass in our DFT code, once with HSE06 and twice with dielectric-dependent PBE0, 6 runs (108 atoms): 195 to 563 s each on 16 vCPUs (AMD EPYC, Intel Xeon).", "melt and quench of the insulator on the channel with PET-MAD, 10 runs (253 atoms): 1,013 to 1,316 s each on 16 vCPUs (AMD EPYC).", "r²SCAN relaxation of the stack in our DFT code, 10 runs (253 atoms): 282 to 669 s each on 16 vCPUs (AMD EPYC, Intel Xeon)."]}